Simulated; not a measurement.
{"formula": "Ba2BiIrO6", "space_group": "P-1", "property": "electronic permittivity and Born charges", "method": {"name": "HSE06 perturbation theory, with the ions held, on the structure from r²SCAN, in its magnetic order", "program": "dft", "known_error": "In our tests of HSE06 on 15 magnetic insulators, beside four in which it gave no value or didn't finish, the electronic permittivity was typically 6% from the measured one, and no crystal's mean error was much over 10%, except in two compounds of Eu, whose values were 20 and 51% too high, but no tested crystal had a moment on a 4d or 5d metal."}, "notes": ["The structure's stability wasn't tested in HSE06.", "The values leave out spin–orbit coupling.", "The remaining notes are on the crystal's structure and ground state.", "The crystal's structure is within 0.1 Å of space group R-3.", "The magnetic orders were compared without spin–orbit coupling, which is strong on Ir, and can change which is lowest.", "r²SCAN can choose the wrong magnetic order, or give one to a crystal that really has none."], "caution": "Some of these results are doubtful; see the notes after them.", "values": {"electronic_permittivity": null, "refractive_index": null, "principal_refractive_indices": null, "birefringence": null, "reflectance_below_the_gap": null, "electronic_polarisability_Å3_per_formula_unit": null, "electronic_permittivity_tensor": null, "born_charges_e": null}, "structure": {"cell": {"a": 5.953, "b": 5.959, "c": 5.962, "alpha": 60.95, "beta": 60.95, "gamma": 60.96}, "sites": [["Ba", "2i", 0.2514, 0.2514, 0.2515], ["Bi", "1a", 0, 0, 0], ["Ir", "1h", 0.5, 0.5, 0.5], ["O", "2i", 0.2287, 0.3105, 0.7301], ["O", "2i", 0.265, 0.7761, 0.687], ["O", "2i", 0.3132, 0.7272, 0.2241]], "relaxed_in": "r²SCAN", "starting_structure": "a calculated one from the Materials Project"}, "ground_state": {"method": "r²SCAN", "program": "dft", "energy_above_hull_meV_per_atom": 20, "magnetic_order": "antiferromagnetic"}, "notes_on_the_results": {"notes": ["The numbers that follow are only as calculated, and are too unsure to count as results. The response to a field didn't converge with the k-points of our usual mesh, and a run on a finer one gave no result.", "Electronic permittivity ε∞, with the ions held: principal values of 6.86, 6.95 and 7.08, with a mean of 6.96. Well below the gap and above the vibrations, the mean gives a refractive index of 2.639, and the birefringence is 0.040.", "Born charges in e, as means over directions: Ba +2.77, Bi +6.71, Ir +7.15, O1 −3.28 (principal values −6.58, −1.71 and −1.55), O2 −3.21 (principal values −6.46, −1.69 and −1.46), O3 −3.22 (principal values −6.48, −1.68 and −1.49).", "Where the gap without exact exchange is narrow or closed, as it is here, HSE06's electronic permittivity can be far off.", "The remaining notes are on the crystal's structure and ground state.", "Without a U, the gap in r²SCAN of a compound with moments on an open d shell can be several times too narrow."]}, "run_times": {"this_property": ["HSE06 single point (20 atoms, 32 k-points, spin-polarised): 1.8 min on 16 vCPUs (AMD EPYC).", "HSE06 DFPT permittivity and Born charges with their ground state (20 atoms, 32 k-points, spin-polarised): 40 min on 32 vCPUs (AMD EPYC).", "PBEsol+U single point, 12 runs (20 atoms, spin-polarised): from 11 s (18 k-points, light settings) to 36 s (32 k-points) on 4 vCPUs, summing to 4.1 min.", "PBEsol+U single point (20 atoms, 126 k-points, spin-polarised): 11 s on 16 vCPUs (AMD EPYC).", "PBEsol+U search for the lowest filling of the orbitals, 2 runs (20 atoms, 12 k-points, spin-polarised, light settings): 8 to 72 s each on 4 vCPUs.", "PBEsol+U single point with band energies, 2 runs (20 atoms, 126 k-points, spin-polarised): 26 s (bands at 82 k-points) and 48 s (bands at 260 k-points) on 16 vCPUs (AMD EPYC).", "HSE06 DFPT permittivity and Born charges with their ground state, unfinished (20 atoms, 108 k-points, spin-polarised): 19 h on 32 vCPUs (AMD EPYC).", "Together these used 642 vCPU-hours."]}}